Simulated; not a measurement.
{"formula": "Na2Cu(OH)4", "space_group": "Pna2_1", "property": "relaxed structure and formation energy", "method": {"name": "r²SCAN", "program": "dft", "known_error": "On oxides and halides in our tests, it missed measured formation enthalpies by 0.07 eV per atom and volumes by 1% on average. Its competing phases and elements may have used any of our builds. Put on one zero, their energies agreed within 0.13 meV per atom in nine of ten, but about one magnetic run in fifty ended in another state."}, "notes": ["The hull is built from a list of measured and predicted phases of these elements, in the same method. Most of those were relaxed by a learned potential and then loosely by DFT, which in a few left the potential's cell as it was.", "In our tests the cohesive energies of 22 transition metals missed by 0.4 eV per atom on average, and a compound carries its elements' errors in proportion.", "The formation energy leaves out zero-point energy, which matters with so much hydrogen.", "A label such as Na1 counts that element's sites, in the structure's order.", "The formation energy is relative to bcc Na, fcc Cu, O₂ molecules and H₂ molecules.", "Our list of phases has no other structure of this formula, so none was compared.", "r²SCAN can choose the wrong magnetic order, or give one to a crystal that really has none."], "caution": "Some of these results are doubtful; see the notes after them.", "values": {"formation_energy_eV_per_atom": -1.23, "energy_above_hull_meV_per_atom": 0, "cohesive_energy_eV_per_atom": 3.66, "band_gap_eV": 1.72, "gap_is_direct": false, "least_direct_gap_eV": 2.44, "density_g_per_cm3": 2.97, "volume_Å3_per_atom": 9.01, "magnetic_order": "ferromagnetic", "kind_of_order_is_decided_in_this_method": false, "net_moment_μB_per_formula_unit": 1.0, "dimensions_of_bonding": 3, "is_polar": true, "nearest_neighbours_Å": {"O–H": 0.96, "Cu–O": 1.94, "Na–O": 2.26}, "neighbours": {"Na1": "6 O at 2.26 to 2.59 Å [NaO₆ octahedron, uneven bonds, angles 71 to 102°]", "Na2": "6 O at 2.37 to 2.50 Å [NaO₆ octahedron, angles 83 to 97°]", "Cu": "4 O (2 at 1.94, 1 at 1.98 and 1 at 1.99 Å) [CuO₄ square]", "O1, O2, O3 and O4": "1 H at 0.96 to 0.97 Å, 1 Cu at 1.94 to 1.99 Å and 3 Na at 2.26 to 2.59 Å", "H1 and H2": "1 O at 0.96 Å, facing 1 O at 2.56 to 2.59 Å (O–H···O 129 to 136°)", "H3 and H4": "1 O at 0.97 Å, facing 1 O at 2.07 to 2.20 Å (O–H···O 164 to 176°)"}, "shortest_distances_of_other_pairs_Å": {"Na–Na": 3.12, "Na–Cu": 3.15}, "lowest_mixture_of_other_formulas": [{"formula": "NaOH·H2O", "space_group": "Pbca", "share_of_atoms": 0.545, "formation_energy_eV_per_atom": -1.269, "structure_is_from": "the Materials Project"}, {"formula": "NaOH", "space_group": "Pbcm", "share_of_atoms": 0.273, "formation_energy_eV_per_atom": -1.439, "structure_is_from": "the Materials Project"}, {"formula": "CuO", "space_group": "C2/c", "share_of_atoms": 0.182, "formation_energy_eV_per_atom": -0.771, "structure_is_from": "the Materials Project"}], "energy_above_that_mixture_meV_per_atom": -5}, "measured": ["Measured at an unlisted temperature: a = 6.750 Å, b = 6.726 Å and c = 8.993 Å (Acta Crystallographica C 45, 374, 1989; COD 2020361). The relaxed volume is 2.9% smaller. In the measured cell, the relaxed fractional coordinates put every atom but H within 0.11 Å of its measured place, and every H within 0.37 Å. A measured place of H is often rough, above all where it was found with X-rays, which hardly see H and put it too near the atom that it is bonded to.", "Measured: volume 9.28 Å³/atom (diffraction)."], "structure": {"cell": {"a": 6.677, "b": 6.647, "c": 8.937}, "sites": [["Na", "4a", -0.0021, 0.2103, 0], ["Na", "4a", 0.2432, 0.4944, 0.2499], ["Cu", "4a", 0.2329, 0.493, 0.7499], ["O", "4a", 0.0331, 0.2814, 0.7542], ["O", "4a", 0.0536, 0.1919, 0.2489], ["O", "4a", 0.2076, 0.5146, 0.9713], ["O", "4a", 0.2381, 0.4822, 0.5281], ["H", "4a", 0.0013, 0.2413, 0.6534], ["H", "4a", 0.0127, 0.2072, 0.3516], ["H", "4a", 0.0979, 0.4563, 0.5061], ["H", "4a", 0.2686, 0.1565, 0.4895]], "relaxed_in": "r²SCAN", "before_relaxation": {"source": "a measured one from the Crystallography Open Database", "space_group": "Pna2_1", "cell": {"a": 6.75, "b": 6.726, "c": 8.993}, "sites": [["Na", "4a", 0.0007, 0.2148, 0], ["Na", "4a", 0.2442, 0.494, 0.2411], ["Cu", "4a", 0.2358, 0.4928, 0.7461], ["O", "4a", 0.0357, 0.2836, 0.752], ["O", "4a", 0.0538, 0.1922, 0.2505], ["O", "4a", 0.2173, 0.5075, 0.9598], ["O", "4a", 0.2377, 0.4887, 0.5214], ["H", "4a", 0, 0.25, 0.6561], ["H", "4a", 0.001, 0.26, 0.3461], ["H", "4a", 0.08, 0.46, 0.4861], ["H", "4a", 0.25, 0.17, 0.4861]]}}, "notes_on_the_results": {"notes": ["DFT reaches this structure both by itself and after a learned potential has taken the relaxation's first steps. No distortion of lower symmetry was looked for, except any that an order of spins or orbitals brings, so the crystal may be unstable against one.", "Through its 6 O, Na1 shares edges with 6 Na and 2 Cu, and corners with 2 Cu. Through its 6 O, Na2 shares edges with 4 Na, and corners with 4 Na (Na–O–Na 153 to 167°) and 6 Cu. Through its 4 O, Cu shares edges with 2 Na, and corners with 8 Na.", "The relaxed crystal is itself among the listed phases, one from the Materials Project, and the Materials Project or the COD lists a sample in its space group.", "The magnetic order is undecided, since the lowest states are too close to rank with confidence.", "The band gap runs from the top of the valence bands at Γ in the majority spin to the bottom of the conduction bands at the zone-boundary point k = (0, 0.5, 0) in the other. The least direct gap within one spin lies at a point near k = (0, 0.35, 0). Here k is in the reciprocal axes of the conventional cell.", "Without a U, the gap in r²SCAN of a compound with moments on an open d shell can be several times too narrow."]}, "run_times": {"relaxation_and_ground_state": ["The learned potential PET-MAD, first guess at the structure, which DFT may not use (44 atoms): 24 s on 4 vCPUs (AMD EPYC).", "r²SCAN single point, 22 runs (spin-polarised): from 12 s (44 atoms, 24 k-points, light settings) to 96 s (88 atoms, 60 k-points) on 16 vCPUs (AMD EPYC), summing to 10 min.", "r²SCAN single point (44 atoms, 24 k-points, light settings): 21 s on 4 vCPUs (AMD EPYC).", "r²SCAN relaxation, 2 runs (44 atoms, spin-polarised, 6 steps): 26 s (24 k-points) and 32 s (3×3×3 k-mesh) on 16 vCPUs (AMD EPYC).", "r²SCAN single point with band energies, 2 runs (44 atoms, 120 k-points, spin-polarised): 46 s (bands at 23 k-points) and 73 s (bands at 54 k-points) on 16 vCPUs (AMD EPYC).", "Together these used 3.5 vCPU-hours."]}}